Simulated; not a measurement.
{"formula": "BaFe3(PO4)3", "space_group": "Imma", "property": "relaxed structure and formation energy", "method": {"name": "r²SCAN+U (U = 2.5 eV on Fe)", "program": "dft", "known_error": "On oxides and halides with a U in our tests, it missed measured formation enthalpies by 0.03 eV per atom and volumes by 1% on average. Its competing phases and elements may have used any of our builds. Put on one zero, their energies agreed within 0.13 meV per atom in nine of ten, but about one magnetic run in fifty ended in another state."}, "notes": ["A learned potential took the relaxation's first steps, and DFT finished it. No distortion of lower symmetry was looked for, except any that an order of spins or orbitals brings, so the crystal may be unstable against one.", "The hull is built from a list of measured and predicted phases of these elements, in the same method. Most of those were relaxed by a learned potential and then loosely by DFT, which in a few left the potential's cell as it was.", "The energies of the metals with a U, and of O₂, F₂ and Cl₂, each have a shift that is fitted to measured formation enthalpies.", "A label such as Fe1 counts that element's sites, in the structure's order.", "The formation energy is relative to bcc Ba, Fe's fitted energy, black P (measured enthalpies usually start from red P or else from white P, which lies higher) and O₂'s fitted energy.", "Our list of phases has no other structure of this formula, so none was compared.", "In our tests on oxides, the gap in r²SCAN with a U missed measured ones by 0.5 eV on average, and was about as often too wide as too narrow.", "r²SCAN+U can choose the wrong magnetic order, or give one to a crystal that really has none."], "caution": "Some of these results are doubtful; see the notes after them.", "values": {"formation_energy_eV_per_atom": -2.447, "energy_above_hull_meV_per_atom": 0, "band_gap_eV": 0.7, "gap_is_direct": false, "least_direct_gap_eV": 1.76, "density_g_per_cm3": 4.12, "volume_Å3_per_atom": 12.5, "magnetic_order": "ferrimagnetic", "kind_of_order_is_decided_in_this_method": false, "net_moment_μB_per_formula_unit": 3.0, "dimensions_of_bonding": 3, "is_polar": false, "nearest_neighbours_Å": {"P–O": 1.52, "Fe–O": 2.0, "Ba–O": 2.73}, "neighbours": {"Ba": "8 O (4 at 2.73 and 4 at 2.79 Å)", "Fe1": "6 O (4 at 2.00 and 2 at 2.12 Å) [FeO₆ octahedron, angles 86 to 94°]", "Fe2": "6 O (4 at 2.13 and 2 at 2.15 Å) [FeO₆ octahedron, angles 69 to 104°]", "P1 and P2": "4 O at 1.52 to 1.57 Å", "O1 and O4": "1 P at 1.52 to 1.53 Å, 1 Fe at 2.12 to 2.13 Å (P–O–Fe 138 to 141°) and 1 Ba at 2.73 to 2.79 Å", "O2": "1 P at 1.55 Å, 2 Fe at 2.13 Å and 1 Ba at 2.73 Å", "O3": "1 P at 1.57 Å and 2 Fe at 2.00 and 2.15 Å"}, "shortest_distances_of_other_pairs_Å": {"Fe–Fe": 3.19, "Ba–Fe": 3.9}, "lowest_mixture_of_other_formulas": [{"formula": "BaFe2(PO4)2", "space_group": "R-3", "share_of_atoms": 0.342, "formation_energy_eV_per_atom": -2.531, "structure_is_from": "the Materials Project"}, {"formula": "Fe7(PO4)6", "space_group": "P-1", "share_of_atoms": 0.325, "formation_energy_eV_per_atom": -2.199, "structure_is_from": "the Materials Project"}, {"formula": "BaFeP2O7", "space_group": "P2_1/c", "share_of_atoms": 0.289, "formation_energy_eV_per_atom": -2.688, "structure_is_by_analogy": true}, {"formula": "Fe2O3", "space_group": "R-3c", "share_of_atoms": 0.044, "formation_energy_eV_per_atom": -1.703, "structure_is_from": "the Materials Project"}], "energy_above_that_mixture_meV_per_atom": -15}, "structure": {"cell": {"a": 10.582, "b": 13.516, "c": 6.641}, "sites": [["Ba", "4e", 0, 0.25, 0.3913], ["Fe", "4a", 0, 0, 0], ["Fe", "8g", 0.25, 0.6319, 0.25], ["P", "4e", 0, 0.25, 0.8964], ["P", "8g", 0.25, 0.0716, 0.25], ["O", "8h", 0, 0.1563, 0.0269], ["O", "8i", 0.1174, 0.25, 0.7578], ["O", "16j", 0.1378, 0.0014, 0.7942], ["O", "16j", 0.2164, 0.1339, 0.4336]], "relaxed_in": "r²SCAN+U (U = 2.5 eV on Fe)", "before_relaxation": {"source": "a calculated one from the Materials Project", "space_group": "Imma", "cell": {"a": 10.688, "b": 13.646, "c": 6.723}, "sites": [["Ba", "4e", 0, 0.25, 0.3907], ["Fe", "4a", 0, 0, 0], ["Fe", "8g", 0.25, 0.632, 0.25], ["P", "4e", 0, 0.25, 0.8958], ["P", "8g", 0.25, 0.072, 0.25], ["O", "8h", 0, 0.1564, 0.026], ["O", "8i", 0.1172, 0.25, 0.7578], ["O", "16j", 0.1377, 0.0009, 0.7939], ["O", "16j", 0.2161, 0.1343, 0.4327]]}}, "notes_on_the_results": {"notes": ["Through its 8 O, Ba shares edges with 4 Fe and 2 P, and corners with 2 Fe and 4 P. Through its 6 O, Fe1 shares corners with 2 Ba, 4 Fe (Fe–O–Fe 120°) and 6 P. Through its 6 O, Fe2 shares edges with 2 Ba, 1 Fe and 1 P, and corners with 2 Fe (Fe–O–Fe 120°) and 4 P. Through its 4 O, P1 shares edges with 2 Ba, and corners with 6 Fe. Through its 4 O, P2 shares an edge with 1 Fe, and corners with 2 Ba and 4 Fe.", "The relaxed crystal is itself among the listed phases, one from the Materials Project, and the Materials Project or the COD lists a sample in its space group.", "The magnetic order is undecided, since the lowest states are too close to rank with confidence.", "The gap depends on the order: in r²SCAN+U and on the same k-points, another state, with opposed spins and no net moment, has a gap that is 0.17 eV wider.", "Occupations of the d shells' natural orbitals, out of 1 for each spin, with U = 2.5 eV on Fe: Fe1, majority 1.00 × 3, 0.99 × 2 and minority 0.25, 0.19, 0.11, 0.09, 0.06; Fe2, majority 1.00 × 3, 0.99 × 2 and minority 0.99, 0.10, 0.08, 0.03 × 2.", "The electrons with a U may settle in several states, and this is the lowest that a search found in this cell.", "The band gap runs from the top of the valence bands at the zone-boundary point k = (0, 0.5, 0.5) in the minority spin to the bottom of the conduction bands at Γ in the other. The least direct gap within one spin lies at the zone-boundary point k = (0, 1, 0). Here k is in the reciprocal axes of the conventional cell."]}, "run_times": {"relaxation_and_ground_state": ["The learned potential PET-OMat, first guess at the structure, which DFT may not use (38 atoms): 9 s on 4 vCPUs (AMD EPYC).", "r²SCAN+U single point, 25 runs (spin-polarised): from 14 s (38 atoms, 45 k-points, light settings) to 73 s (76 atoms, 48 k-points) on 16 vCPUs, summing to 14 min.", "r²SCAN+U single point, 3 runs (38 atoms, light settings): from 15 s (45 k-points) to 24 s (16 k-points, spin-polarised) on 4 vCPUs (AMD EPYC), summing to 59 s.", "r²SCAN+U search for the lowest filling of the orbitals, 2 runs (38 atoms, 16 k-points, spin-polarised, light settings): 65 s to 4.0 min each on 4 vCPUs (AMD EPYC).", "r²SCAN+U relaxation, 3 runs (spin-polarised, 6 steps): from 34 s (38 atoms, 45 k-points) to 74 s (76 atoms, 24 k-points) on 16 vCPUs (AMD EPYC), summing to 2.4 min.", "r²SCAN+U single point with band energies, 2 runs (38 atoms, 96 k-points, spin-polarised): 31 s (bands at 16 k-points) and 54 s (bands at 55 k-points) on 16 vCPUs (AMD EPYC).", "Together these used 5.2 vCPU-hours."]}}